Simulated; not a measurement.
{"formula": "Fe15O16", "space_group": "C2/m", "property": "magnetic ground state among collinear orders", "method": {"name": "r²SCAN+U (U = 2.5 eV on Fe)", "program": "dft", "known_error": "On oxides and halides with a U in our tests, it told rightly whether a magnet has a net moment or is an antiferromagnet in 158 of 184, missed measured ordered moments by 0.3 μB on average, and gave an order to 10 of 11 that really have none. Its competing phases and elements may have used any of our builds. Put on one zero, their energies agreed within 0.13 meV per atom in nine of ten, but about one magnetic run in fifty ended in another state."}, "notes": ["The moments are spins alone, and a site's is that within a sphere whose radius is about 0.4 of its atom's shortest bond.", "A label such as Fe3 counts that element's sites, in the structure's order.", "In our tests on oxides, the gap in r²SCAN with a U missed measured ones by 0.5 eV on average, and was about as often too wide as too narrow.", "With a U, an order of the d orbitals can distort a crystal far more than it really does."], "caution": "Some of these results are doubtful; see the notes after them.", "values": {"magnetic_order": "ferrimagnetic", "kind_of_order_is_decided_in_this_method": true, "net_moment_μB_per_formula_unit": 2.0, "magnetisation_T": 0.071, "site_moments_μB": {"Fe3": 3.41, "Fe2": 3.38, "Fe6": -3.52, "Fe7": -3.65, "Fe1": -3.46, "Fe4": -3.38, "Fe8": 3.37, "Fe5": 3.34, "O1": 0.04, "O6": -0.11, "O2": -0.07, "O5": -0.06}, "list_of_orders": [{"order": "the ground state's order (spins opposed in none of the Fe4–Fe6 pairs at 2.93 Å, none of the Fe1–Fe6 pairs at 3.03 Å, all of the Fe6–Fe8 pairs at 3.04 Å, all of the Fe2–Fe4 pairs at 3.06 Å, all of the Fe5–Fe7 pairs at 3.75 Å, all of the Fe7–Fe8 pairs at 3.76 Å and all of the Fe2–Fe6 pairs at 4.16 Å)", "energy_meV_per_magnetic_atom": -73}, {"order": "spins opposed in none of the Fe4–Fe6 pairs at 2.93 Å, all of the Fe1–Fe6 pairs at 3.03 Å, all of the Fe6–Fe8 pairs at 3.04 Å, all of the Fe2–Fe4 pairs at 3.06 Å, none of the Fe5–Fe7 pairs at 3.75 Å, all of the Fe7–Fe8 pairs at 3.76 Å and all of the Fe2–Fe6 pairs at 4.16 Å", "energy_meV_per_magnetic_atom": -65}, {"order": "spins opposed in none of the Fe4–Fe6 pairs at 2.93 Å, none of the Fe1–Fe6 pairs at 3.03 Å, all of the Fe6–Fe8 pairs at 3.04 Å, none of the Fe2–Fe4 pairs at 3.06 Å, all of the Fe5–Fe7 pairs at 3.75 Å, all of the Fe7–Fe8 pairs at 3.76 Å and none of the Fe2–Fe6 pairs at 4.16 Å", "energy_meV_per_magnetic_atom": -63}, {"order": "parallel spins", "energy_meV_per_magnetic_atom": 0}]}, "structure": {"cell": {"a": 10.532, "b": 6.138, "c": 10.669, "beta": 107.6}, "sites": [["Fe", "2a", 0, 0, 0], ["Fe", "2b", 0, 0.5, 0], ["Fe", "2c", 0, 0, 0.5], ["Fe", "4e", 0.25, 0.25, 0], ["Fe", "4i", 0.246, 0, 0.7447], ["Fe", "4i", 0.2495, 0, 0.2338], ["Fe", "4i", 0.3173, 0, 0.467], ["Fe", "8j", 0.0026, 0.249, 0.2557], ["O", "4i", 0.1157, 0, 0.8568], ["O", "4i", 0.1257, 0, 0.3806], ["O", "4i", 0.3801, 0, 0.12], ["O", "4i", 0.3845, 0, 0.6513], ["O", "8j", 0.1299, 0.2392, 0.1189], ["O", "8j", 0.1322, 0.2614, 0.6268]], "relaxed_in": "r²SCAN+U (U = 2.5 eV on Fe)", "starting_structure": "a calculated one from the Materials Project"}, "ground_state": {"method": "r²SCAN+U", "program": "dft", "energy_above_hull_meV_per_atom": 57}, "notes_on_the_results": {"notes": ["By their coarse meshes of k-points, the list's energies can be several meV off.", "The crystal's relaxation began in space group R-3m with 31 atoms in the primitive cell, and didn't keep that symmetry.", "The lowest calculated mixture of competing phases rests on the fitted energy of Fe, with which that metal's compounds are usually off by 0.1 eV for each of its atoms, and seldom by over 0.3. Alloys and other metal-rich compounds of Fe are left out in r²SCAN+U, and one of them might lower the mixture.", "Spins are parallel out to 2.93 Å, and opposed in all of the Fe6–Fe8 pairs at 3.03 Å and in none of the Fe1–Fe6 pairs at 3.03 Å. The pairs that O bridges at over 140° are Fe–O–Fe at 4.14 to 4.46 Å (172 to 178°), all opposed.", "This is the lowest state found from 91 collinear starts. The list's distances and energies, per Fe, are from rougher runs with fewer k-points, on the structure relaxed from parallel spins. With the two compared states relaxed and with the full k-points, this state lies 75 meV per Fe below parallel spins. The list leaves out further states, from −57 up.", "The electrons with a U may settle in several states, and this is the lowest that a search found in this cell. The orbitals with a U have less symmetry than the starting structure, and the atoms were free to follow. A run that starts from free atoms' orbitals, with high parallel spins, ends instead in a metal. Before DFT's relaxation, which may have begun from a structure that a learned potential had relaxed, that lies 23 meV per atom above the lowest state that a search of the orbitals finds."]}}